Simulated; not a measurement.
{"formula": "LiSn", "space_group": "P2/m", "property": "optical response and colour of a metal", "method": {"name": "r²SCAN", "program": "dft", "known_error": "In our tests on 21 metals, its reflectance near 633 nm missed the measured one by 4 percentage points in the median, but by 19 to 28 in copper, TiN and AuAl₂, and in an earlier test by 38 in VN."}, "notes": ["The spectrum is that of independent particles, without local fields or spin–orbit coupling. The free electrons' damping isn't calculated, but taken as 0.1 eV. The transitions between bands are smeared by 0.1 eV, and their lifetimes, which would smooth peaks and dips, are left out.", "A reflectance is a flat surface's at normal incidence, and the colour is that of its mirror reflection in daylight. They and ε are means over polarisations. The film is free-standing and has that mean ε, and the sunlight is AM1.5G. The sphere is far smaller than the wavelength, and a value for a range is a mean over photon energy.", "The lowest plasmon is taken as the first energy at which ε₁ rises through zero with an ε₂ under 2, or under 5 if that zero is sharp. The strongest peak of energy loss can lie far higher. Over 8 eV ε₁ often grazes zero, so the plasmon can be many eV wide, and another zero could have counted. Its energy hasn't been tested against measurement."], "structure": {"cell": {"a": 5.202, "b": 3.174, "c": 7.733, "beta": 104.87}, "sites": [["Li", "1a", 0, 0, 0], ["Li", "2m", 0.2247, 0, 0.6732], ["Sn", "1e", 0.5, 0.5, 0], ["Sn", "2n", 0.2667, 0.5, 0.3404]], "relaxed_in": "r²SCAN", "starting_structure": "a measured one from the Crystallography Open Database"}, "values": {"unscreened_plasma_energy_of_free_electrons_eV": 6.59, "least_unscreened_plasma_energy_over_polarisations_eV": 4.44, "polarisation_of_plasmon_and_onset": "in the direction in which the crystal conducts best", "lowest_plasmon_eV": 13.18, "interband_onset_eV": null, "reflectance_percent": {"450 nm": 76, "550 nm": 75, "633 nm": 73, "650 nm": 73}, "permittivity_at_633_nm": {"ε1": -13, "ε2": 18}, "interband_ε2": {"0.5 eV": 80, "0.75 eV": 70, "1 eV": 37, "1.25 eV": 24, "1.5 eV": 17, "2 eV": 18, "3 eV": 6.8, "5 eV": 5.8}, "plasmonic_quality_−ε1/ε2_at_633_nm": 0.69, "colour_CIELAB": {"L*": 89, "a*": -2, "b*": 0, "C*": 2}, "sunlight_absorbed_by_an_opaque_piece_percent": 25, "daylight_through_a_10_nm_film_percent": 21, "width_of_hyperbolic_range_eV": 0.0, "absorption_of_a_small_sphere_in_water_um2_per_um3": {"400 to 700 nm": 13, "700 to 1350 nm": 3.4}, "mean_interband_ε2_from_800_to_2500_nm": 44}, "ground_state": {"method": "r²SCAN", "program": "dft", "energy_above_hull_meV_per_atom": 0, "magnetic_order": "none"}, "notes_on_the_results": {"notes": ["The free electrons' plasma energy is 6.59 eV (8.0 along b, 6.8 along c and 4.4 perpendicular to the bc plane). The plasmon is given for light polarised in the direction in which the crystal conducts best. With the transitions between bands, the lowest plasmon lies at 13.18 eV, where that polarisation's ε₁ rises through zero and ε₂, with the free electrons' part, is 0.17.", "For light polarised in the direction in which the crystal conducts best, the ε₂ of the transitions between bands is already over 1 at 0.3 eV, the lowest energy that is looked at, so no onset is given. A clear window, in which it stays under 1 just above the plasmon, is looked for only where the plasmon lies under 5 eV.", "At 633 nm, by axis, ε is −27 + 6.7i along b, −15 + 21i at 8° from c and 5.1 + 27i nearly perpendicular to the bc plane. Depending on the polarisation, the reflectance runs from 56 to 92%, a contrast of 36 points.", "The absorption of a small sphere of it in water has no strong, clear peak between 0.5 and 5 eV, but rises to 81 μm² per μm³ by 5 eV. The sphere's plasmon needs ε₁ near −3.5 and a small ε₂.", "From 1.47 eV to 2.12 eV, ε₁ is negative for one polarisation and positive for another. But to count as hyperbolic it has to be larger in size than ε₂ in both, and no such range is 0.05 eV wide. Within that stretch it comes nearest at 1.60 eV, where ε is −44 + 10i along b and 5.2 + 20i nearly perpendicular to the bc plane."]}, "run_times": {"this_property": ["r²SCAN single point with independent-particle optics (6 atoms, 486 k-points, 36 empty bands): 44 min on 4 vCPUs (Intel Xeon)."]}}